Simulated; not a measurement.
{"formula": "Ba3Fe2GaO9", "space_group": "P-3m1", "property": "Bader charges", "method": {"name": "r²SCAN+U (U = 2.5 eV on Fe), with Bader's analysis of the density", "program": "our DFT code", "known_error": "In our tests on over 100 crystals, our DFT code's and VASP's mean charges of an element differed by 0.01 e in the median, and by about 0.3 e at most, in perchlorates, where our DFT code's match a calculation with all the electrons."}, "notes": ["Sites are numbered by element in the order of the structure's list, and are given only where an element's atoms differ by 0.05 e or more.", "A Bader charge is not an oxidation state: in a salt it's usually smaller, and in an alloy it also counts how the atoms share the space.", "Our own script averages the atoms' charges, and gives any maximum of the density on a bond between two like atoms of a non-metal or metalloid to those atoms.", "Electrons between the atoms, as in an electride, count as an atom's unless the density has a maximum there.", "The remaining notes are on the crystal's structure and ground state.", "r²SCAN+U can choose the wrong magnetic order, or give one to a crystal that really has none."], "caution": "The crystal's structure or ground state is in some doubt; see the notes after the results.", "values": {"mean_charges_e": {"Ba": 1.59, "Fe": 1.94, "Ga": 1.97, "O": -1.18}, "charges_of_unlike_sites_e": {"O1": -1.14, "O2": -1.2}, "mean_basin_volumes_Å3": {"Ba": 19.8, "Fe": 7.0, "Ga": 7.2, "O": 11.8}}, "structure": {"cell": {"a": 5.601, "c": 6.865}, "sites": [["Ba", "1a", 0, 0, 0], ["Ba", "2d", "1/3", "2/3", 0.3324], ["Fe", "2d", "1/3", "2/3", 0.83], ["Ga", "1b", 0, 0, 0.5], ["O", "3e", 0.5, 0, 0], ["O", "6i", 0.1691, 0.8309, 0.6706]], "relaxed_in": "r²SCAN+U (U = 2.5 eV on Fe)", "starting_structure": "a calculated one from the Alexandria database"}, "ground_state": {"method": "r²SCAN+U", "program": "our DFT code", "energy_above_hull_meV_per_atom": 94, "magnetic_order": "ferromagnetic"}, "notes_on_the_results": {"notes": ["The remaining notes are on the crystal's structure and ground state.", "The crystal comes out as a metal with its U, which suits insulators: a U favours moments, and an order of charges or orbitals that would open a gap can be missed."]}, "run_times": {"this_property": ["Our DFT code, r²SCAN+U single point with Bader charges (15 atoms, 486 k-points, spin-polarised): 29 s on 16 vCPUs (AMD EPYC)."]}}